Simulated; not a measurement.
{"formula": "CaGa2As2", "space_group": "R-3m", "property": "Seebeck coefficient against doping and temperature", "of": {"carriers": "holes"}, "method": {"name": "Boltzmann equation at a constant relaxation time, on HSE06's bands with spin–orbit coupling, as our own script fitted them to its levels and r²SCAN's", "program": "The DFT code and BoltzTraP2 26.3.1", "known_error": "In our tests on 16 doped crystals with gaps under 1 eV in r²SCAN, it missed 66 measured coefficients by 20 μV/K in the median, and nine in ten by under 70. Our checks add no k-points between the lines that a note describes, so a value can occasionally be off by several times what they show, above all where many bands cross near an edge, as in a supercell."}, "notes": ["The undoped values hang on the gap, and the coefficient above all on the assumption that electrons and holes have the same relaxation time. At 300 K they hold only for a perfect crystal, since a real one's defects can outnumber so few carriers.", "Each mass is that of one parabolic band with as many holes and the same conductivity or Seebeck coefficient. Those are of the holes alone, and count the undoped crystal's own among them.", "The values without an axis are for grains of all orientations side by side.", "While one sign of carrier conducts, the coefficient depends on how the relaxation time changes with energy, and not on its length. The second set of values has scattering in proportion to the density of states, which in doped crystals missed measurements by more, nearly always falling short, and sometimes had the wrong sign.", "The highest power factor is sought among the dopings of 10¹⁷ to 10²¹ per cm³ that give the coefficient the carriers' own sign, and leave the Fermi level within 0.5 eV of the gap.", "Doping only moves the Fermi level in the static crystal's bands, which is crude at 10²¹ per cm³. Phonon drag and polarons are left out, and whether the crystal can be so doped or so heated isn't calculated."], "caution": "The crystal's structure or ground state is in some doubt; see the notes after the results.", "values": {"net_doping_per_cm3": [1e+18, 1e+19, 1e+20, 1e+21], "seebeck_coefficient_microvolt_per_K": {"300 K": [259, 103, 33, null], "600 K": [302, 179, 65, null], "900 K": [79, 209, 95, null]}, "seebeck_coefficient_with_scattering_by_density_of_states_microvolt_per_K": {"300 K": [200, 55, 9, null], "600 K": [275, 115, 20, null], "900 K": [210, 156, 36, null]}, "seebeck_coefficient_by_axis_microvolt_per_K": {"a": {"300 K": [269, 113, 38, null], "600 K": [248, 193, 75, null], "900 K": [-103, 195, 108, null]}, "c": {"300 K": [256, 99, 30, null], "600 K": [323, 173, 60, null], "900 K": [203, 215, 88, null]}}, "conductivity_over_relaxation_time_1e18_per_ohm_m_s": {"300 K": [0.23, 2.0, 12, null], "600 K": [0.22, 1.8, 12, null], "900 K": [0.65, 1.7, 12, null]}, "conductivity_over_relaxation_time_by_axis_1e18_per_ohm_m_s": {"a": {"300 K": [0.083, 0.76, 6.2, null], "600 K": [0.092, 0.73, 6.1, null], "900 K": [0.39, 0.76, 6.0, null]}, "c": {"300 K": [0.53, 4.4, 25, null], "600 K": [0.47, 3.8, 24, null], "900 K": [1.2, 3.5, 23, null]}}, "undoped_seebeck_coefficient_microvolt_per_K": {"300 K": null, "600 K": 51, "900 K": 12}, "undoped_seebeck_coefficient_with_scattering_by_density_of_states_microvolt_per_K": {"300 K": 560, "600 K": 288, "900 K": 204}, "undoped_seebeck_coefficient_by_axis_microvolt_per_K": {"a": {"300 K": -229, "600 K": -188, "900 K": -184}, "c": {"300 K": 416, "600 K": 215, "900 K": 167}}, "undoped_conductivity_over_relaxation_time_1e18_per_ohm_m_s": {"300 K": 0.00092, "600 K": 0.098, "900 K": 0.61}, "undoped_conductivity_over_relaxation_time_by_axis_1e18_per_ohm_m_s": {"a": {"300 K": 0.00052, "600 K": 0.06, "900 K": 0.4}, "c": {"300 K": 0.0017, "600 K": 0.17, "900 K": 1.0}}, "undoped_carriers_of_each_sign_per_cm3": {"300 K": 2500000000000000.0, "600 K": 3.1e+17, "900 K": 2.3e+18}, "fermi_level_below_the_valence_band_top_eV": {"300 K": [-0.01, 0.09, 0.33, null], "600 K": [-0.08, 0.06, 0.32, null], "900 K": [-0.1, 0.01, 0.3, null]}, "conductivity_mass_in_electron_masses": {"300 K": [0.12, 0.14, 0.23, null], "600 K": [0.15, 0.16, 0.23, null], "900 K": [0.17, 0.18, 0.24, null]}, "seebeck_mass_in_electron_masses": {"300 K": [0.16, 0.17, 0.23, null], "600 K": [0.18, 0.19, 0.24, null], "900 K": [0.2, 0.2, 0.24, null]}, "highest_power_factor_over_relaxation_time_1e10_W_per_m_K2_s": {"300 K": 2.2, "600 K": 5.9, "900 K": 11}, "doping_at_that_power_factor_per_cm3": {"300 K": 5e+18, "600 K": 2e+19, "900 K": 6e+19}, "seebeck_coefficient_at_that_power_factor_microvolt_per_K": {"300 K": 137, "600 K": 131, "900 K": 122}, "gap_of_these_bands_eV": 0.38}, "structure": {"cell": {"a": 3.987, "c": 24.966}, "sites": [["Ca", "3a", 0, 0, 0], ["Ga", "6c", 0, 0, 0.4513], ["As", "6c", 0, 0, 0.2564]], "relaxed_in": "r²SCAN", "starting_structure": "a calculated one from the Materials Project"}, "ground_state": {"method": "r²SCAN", "program": "dft", "energy_above_hull_meV_per_atom": 0, "magnetic_order": "none"}, "notes_on_the_results": {"notes": ["The bands are r²SCAN's, corrected by a fit to HSE06's own levels at 55 k-points. Near the edges the fit misses a point that is left out of it by about 3 meV, on average.", "The bands have a gap of 0.38 eV, against a gap of 0.17 eV in r²SCAN with spin–orbit coupling.", "Within 0.3 eV of their top, the valence bands have maxima at the zone-boundary point k = (0, 0, 1.5) (one valley). Here k is in the reciprocal axes of the conventional cell. Valleys with a barrier of under 15 meV between them count as one. Where two bands cross, the interpolation can make the crossing look like a valley.", "The sums count the calculated bands' states within 1.2 eV of the band edges, with BoltzTraP2's limit on the Fermi function's argument (fd._FD_XMAX) set to 60. For the second set, our script finds the mean squared velocity at each energy in bins of 0.005 meV, on up to eight randomly shifted k-meshes.", "BoltzTraP2 interpolated the bands from 1,039 k-points that symmetry leaves distinct, and misses further points near the edges by about 1 meV. The crystal's lattice planes lie up to 8.3 Å apart, so each k-point near a band edge was put on a line of 16 across the zone, at right angles to those planes. As a check, the sums were repeated with lines of half as many, and with a Fourier series that is smoother from one line to the next, each time with other random shifts. That changes the given tables of Seebeck coefficients and conductivities by 4% or less, with a coefficient's size taken as at least 86 μV/K and at most 500. Any that it changes by over 5%, or doesn't give, is null, as is an axis's coefficient wherever its conductivity is. So is any mass or power factor that rests on one, or itself changes by over 10%, or whose best doping isn't settled.", "The undoped crystal's own electrons and holes change the coefficient by 10 μV/K or more up to 10¹⁸ per cm³ at 600 K and up to 10¹⁹ at 900 K, and the second set's often at heavier doping and lower temperature too. Those values hang on the gap, and on giving electrons and holes the same relaxation time.", "A Seebeck coefficient is also null where the Fermi level would lie over 0.5 eV beyond the gap, which wasn't calculated.", "The remaining notes are on the crystal's structure and ground state.", "In r²SCAN, a gap as narrow as this crystal's is often half the real one, or less."]}, "run_times": {"this_property": ["r²SCAN+SOC single point with band energies, 8 runs (5 atoms, 200 k-points): from 9 s (bands at 48 k-points) to 20 s (bands at 167 k-points) on 16 vCPUs, summing to 2.2 min.", "r²SCAN+SOC single point with band energies, 2 runs (5 atoms, 200 k-points): 12 s (bands at 8 k-points) and 14 s (bands at 11 k-points) on 4 vCPUs (AMD EPYC).", "Gaussian-process model of a hybrid's correction to the bands, 3 runs: 1 s each on 4 vCPUs, summing to 3 s.", "HSE06+SOC single point with band energies, 2 runs (5 atoms, 49 k-points, light settings): 54 s (bands at 20 k-points) and 59 s (bands at 27 k-points) on 16 vCPUs (AMD EPYC).", "BoltzTraP2, band interpolation and Boltzmann transport, 3 runs (5 atoms, 4 bands): from 30 s to 72 s (both of those: 1,039 irreducible k-points) on 4 vCPUs (AMD EPYC), summing to 2.3 min.", "BoltzTraP2, band interpolation and search for valleys (5 atoms, 4 bands, 209 irreducible k-points): 16 s on 4 vCPUs (AMD EPYC).", "Together these used 78 vCPU-minutes."]}}